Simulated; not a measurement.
{"formula": "Ag2ScAlTe4", "space_group": "I-4", "property": "electric field gradients and quadrupole couplings", "method": {"name": "r²SCAN+rVV10", "program": "dft", "known_error": "In our tests on 74 crystals, 83 quadrupole couplings of various elements lay typically 10% from the measured ones, and within 25% four times in five, though small ones can be far off."}, "notes": ["The gradients are for atoms at rest. Vzz is the tensor's principal value of largest size. A coupling is the size of eQVzz/h, for the isotope's tabulated quadrupole moment Q (Stone, IAEA, INDC(NDS)-0833, 2021). A site's number counts its element's sites in the structure's order.", "Spin–orbit coupling is left out, which can move the gradients at and beside Te. In our tests it moved some heavy elements' by next to nothing, and Bi's in Bi₂Se₃ by over half.", "The remaining notes are on the crystal's structure and ground state.", "r²SCAN+rVV10 puts Cu's and Ag's filled d levels too high, so such a compound's gap is typically 0.6 to 1.1 eV too narrow, and can close."], "values": {"sites": {"Ag1": {"Vzz_1e21_V_per_m2": -0.33, "asymmetry": 0.0}, "Ag2": {"Vzz_1e21_V_per_m2": 2.37, "asymmetry": 0.0}, "Sc": {"Vzz_1e21_V_per_m2": -1.18, "asymmetry": 0.0, "isotope": "45Sc", "quadrupole_coupling_size_MHz": 6.25, "highest_NQR_line_MHz": 1.34}, "Al": {"Vzz_1e21_V_per_m2": -0.075, "asymmetry": 0.0, "Vzz_axis": "along c", "isotope": "27Al", "quadrupole_coupling_size_MHz": 0.265, "highest_NQR_line_MHz": 0.079}, "Te": {"Vzz_1e21_V_per_m2": 17.8, "asymmetry": 0.52}}}, "structure": {"cell": {"a": 6.351, "c": 12.629}, "sites": [["Ag", "2a", 0, 0, 0], ["Ag", "2c", 0, 0.5, 0.25], ["Sc", "2b", 0, 0, 0.5], ["Al", "2d", 0, 0.5, 0.75], ["Te", "8g", 0.2386, 0.2623, 0.63]], "relaxed_in": "r²SCAN+rVV10", "starting_structure": "a calculated one from the Alexandria database"}, "ground_state": {"method": "r²SCAN+rVV10", "program": "dft", "energy_above_hull_meV_per_atom": 100, "magnetic_order": "none"}, "notes_on_the_results": {"notes": ["By Löwdin's projections, Al's p orbital along the axis of Vzz holds 0.61 electrons, and the two across it 0.61 each on average. These counts move charge from anions to cations, so they compare only between sites with like neighbours, and to about 0.03 electron. In our tests an imbalance of under 0.2 electron followed the gradient poorly."]}, "run_times": {"this_property": ["r²SCAN+rVV10 single point with electric field gradients (8 atoms, 144 k-points): 28 s on 4 vCPUs (AMD EPYC).", "r²SCAN+rVV10 single point (8 atoms, 144 k-points): 36 s on 4 vCPUs (AMD EPYC).", "Together these used 4.3 vCPU-minutes."]}}